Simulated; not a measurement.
{"formula": "RbMgAsCl6", "space_group": "P312", "property": "refractive index and optical absorption", "method": {"name": "r²SCAN+rVV10 by independent particles, moved to HSE06's gap, without excitons, local fields, phonons or spin–orbit coupling", "program": "dft", "known_error": "In our tests on 54 crystals with direct gaps over 1.2 eV, it missed the refractive index measured below the gap by 3% on average, while Abbe numbers were about a quarter too high, and absorption near the edge was often only half the measured."}, "notes": ["The onsets rest on HSE06's gap, which is too narrow in such halides, and leave out excitons, which lower a real edge and so take back part of that error. In our tests on five, that gap lay from 1.5 eV under the measured edge of absorption to 0.3 above it.", "Coordinates of k are in the reciprocal axes of the conventional cell.", "The remaining notes are on the crystal's structure and ground state.", "The gap of a halide in r²SCAN+rVV10 is typically 25 to 35% too narrow, by our tests."], "caution": "Some of these results are doubtful; see the notes after them.", "values": {"refractive_index_at_long_wavelengths": 1.85, "electronic_permittivity": 3.43, "refractive_index_at_589_nm": 1.92, "refractive_index_at_589_nm_by_polarisation": {"across c": 1.93, "along c": 1.89}, "birefringence_at_long_wavelengths": 0.025, "birefringence_at_589_nm": 0.031, "abbe_number": 19, "onset_of_direct_absorption_at_1_per_μm_eV": 4.54, "onset_above_band_gap_eV": 0.02, "onset_of_direct_absorption_at_10_per_μm_eV": 4.57, "direct_absorption_at_589_nm_per_μm": 0, "efficiency_of_an_ideal_solar_cell_0.5_μm_thick_by_direct_absorption_percent": 0.0}, "structure": {"cell": {"a": 6.46, "c": 7.24}, "sites": [["Rb", "1a", 0, 0, 0], ["Mg", "1d", "1/3", "2/3", 0.5], ["As", "1f", "2/3", "1/3", 0.5], ["Cl", "6l", 0.0008, 0.369, 0.6978]], "relaxed_in": "r²SCAN+rVV10", "starting_structure": "a calculated one from the Alexandria database"}, "ground_state": {"method": "r²SCAN+rVV10", "program": "dft", "energy_above_hull_meV_per_atom": 60, "magnetic_order": "none"}, "notes_on_the_results": {"notes": ["Every transition is moved up by 0.66 eV, which makes the least direct gap 4.54 eV, as in HSE06. The band gap in HSE06 is 4.52 eV, and without phonons nothing is absorbed between the two.", "The transition across r²SCAN+rVV10's least direct gap, at a point near k = (0.33, 0.33, 0.26), is allowed: its Kane energy 2|p|²/m is 1.32 eV, as a mean over polarisations (2.0 across c and 0.00 along c).", "The polarisations' onsets lie close together: their spread, from where one reaches 1 per μm to where all do, is 0.03 eV.", "Up to 12 eV, the mean ε₂, smoothed by 0.1 eV, has peaks of 9.6 at 4.9 eV and 6.8 at 6.6 eV.", "Spin–orbit coupling, which is left out, narrows the least direct gap by 0.12 eV, and may move the onsets by as much."]}, "run_times": {"this_property": ["HSE06 single point with band energies (9 atoms, 3×3×3 k-mesh, bands at 5 k-points): 34 s on 16 vCPUs (Intel Xeon).", "r²SCAN+rVV10 single point with independent-particle optics (9 atoms, 81 k-points, 85 bands, k·p interpolation between the k-points): 59 s on 4 vCPUs (Intel Xeon).", "r²SCAN+rVV10 single point with independent-particle optics (9 atoms, 81 k-points, 1 k-point for the optics, 23 empty bands): 43 s on 4 vCPUs (Intel Xeon).", "Together these used 16 vCPU-minutes."]}}